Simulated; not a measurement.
{"step": "CHCHCHCHCH* → CHCHCHCHC* + H*", "face": "Co(0001)", "about": "Part of a network of reactions for the thermal atomic layer deposition of Co on itself. The slab was cut from the crystal at rev-vdW-DF2's lattice (a = 2.478, c = 4.003 Å), and is 6.0 Å thick, with its lowest 50% of atoms held. It's a magnet in rev-vdW-DF2, with up to 1.7 μB on an atom, and the learned potentials that proposed its structures take no spin. In rev-vdW-DF2's tests of this slab with Cl, CO and an adatom, a finer k-mesh than the energies' moved an energy of adsorption by up to 0.02 eV (1.2%), a wider cell (where the site was the same) by 0.01 eV (0.7%), and more held layers by 0.02 eV (0.9%), where the percentages are of those energies' mean size. r²SCAN+rVV10 makes the clean slab a stronger magnet than rev-vdW-DF2 does (1.80 μB an atom against 1.67), and can stand apart on it: counted from CH₄ and H₂, it puts a C atom 0.67 eV higher, against at most 0.13 on the pure metals without spin.", "method": "Plane-wave PAW DFT in our DFT code. rev-vdW-DF2 made the structures and vibrations, from starts that learned potentials proposed, and r²SCAN+rVV10, optB88-vdW and RPBE are single points on those structures. optB88-vdW is close kin to rev-vdW-DF2, so their agreement shows little, and RPBE has no dispersion, so it binds large fragments too weakly. A star marks what is adsorbed. Each fragment is alone in its cell on a clean face, where a film that grows is crowded and rough. Energies are electronic, with no zero-point energy unless they say so. The slab is Co64, with its lowest 32 atoms held, in a cell of 0.85 nm² by 22.5 Å, with a dipole correction. Its k-mesh is 2×2 shifted for structures and 3×3 shifted for energies, which are extrapolated from a Gaussian smearing of 0.2 eV. Each energy had a search for lower electronic states. rev-vdW-DF2's also tested for a magnet, and the other methods have spin only where it found one. Wavenumbers are with the slab held still, so by the reduced mass the stretch of a bond to one of its atoms is too low, by up to about half where that atom is much the lighter. Reactants and products are each at their lowest found, and apart, from runs that aren't among those timed here. Atoms count as bonded within 1.22 times the sum of their covalent radii plus 0.1 Å, and hollows of different stacking aren't told apart.", "search": "The learned potential PET-MAD began 18 scans and 40 guesses with the bonds half made, and refined the lowest, which it also tried at 24 other places. Another learned potential climbed from 32 copies of the lowest tops. DFT tried 3 of the lowest paths, and a lower one may exist. Moves between sites and conformers are taken to be faster than the step. One calculator jumped between all these structures, which is the likely cause of any warning on its trajectory's energy.", "known_errors": ["Against 15 barriers of small molecules on Ru, Rh, Ir and NiAl, derived from measurements (three are those of functionals that match molecular beams, one of them RPBE), the mean absolute error was 0.41 eV (46% of the mean size) in rev-vdW-DF2, 0.50 (55%) in r²SCAN+rVV10, 0.35 (39%) in optB88-vdW and 0.16 (18%) in RPBE. On average rev-vdW-DF2 put the 7 from the gas 0.56 eV (77%) too low, the 5 splittings on the surface 0.29 eV (31%) too low and the 3 recombinations 0.28 eV (22%) too high. In rev-vdW-DF2, 29 differences between them of over 0.2 eV (0.87 on average) were 58% off, and 86% had the right sign. So rev-vdW-DF2 missed our pass mark (0.2 eV and 25%, with differences under 50% off and 85% right in sign). RPBE met it. Trends between faces are barely tested. No measured case had a halogen, a precursor or a large ligand, or was on Mo or a silicide.", "A random 162 steps were searched again on PET-MAD alone, about three times as hard and from another seed. In rev-vdW-DF2 its top was over 0.1 eV lower (about 14% of a typical barrier) in 24, and that much higher in 11. Only 10 of the lower ones were converged saddles that lead to the products, and those were at most 0.5 eV lower.", "As a test of the program alone, VASP made r²SCAN+rVV10 single points on the same structures for 1099 steps of smaller fragments without spin. Its barriers differed from our DFT code's by a mean 0.004 eV (0.6% of their mean size), and by at most 0.03."], "outcome": "The top is a saddle that was converged on DFT's forces, with a negative curvature along its mode. DFT relaxations from its two sides gave the structures before and after it. Those could stop at 0.05 eV/Å, so either may be a shelf and no true minimum.", "top_above_the_reactants_eV": {"rev-vdW-DF2": 0.32, "r²SCAN+rVV10": 0.69, "optB88-vdW": 0.32, "RPBE": 0.37, "range": "0.37 eV, 87% of their mean size (0.37 eV without RPBE)"}, "reaction_energy_eV": {"rev-vdW-DF2": -0.18, "r²SCAN+rVV10": 0.11, "optB88-vdW": -0.21, "RPBE": -0.18, "range": "0.32 eV, 188% of their mean size (0.32 eV without RPBE)", "signs": "differ"}, "rates": {"about": "By transition-state theory, at kT/h over the highest in free energy of the top and the two sides, with no tunnelling, diffusion or count of equivalent paths. Where two fragments meet, a constant is per site, and is to be multiplied by both coverages. The adsorbate's atoms vibrate harmonically on a rigid slab, with imaginary modes and those under 50 cm⁻¹ raised to that, which understates the entropy of what is loosely bound.", "°C": [200, 300, 400], "forward": {"rev-vdW-DF2_zero_point_change_to_the_top_eV": -0.08, "rev-vdW-DF2_prefactor_over_the_top_at_300_°C_per_s": "1.5e+13", "log10_rate_constant_per_s": {"rev-vdW-DF2": [10.5, 11.0, 11.4], "r²SCAN+rVV10": [6.6, 7.8, 8.7], "optB88-vdW": [10.5, 11.1, 11.4], "RPBE": [10.0, 10.6, 11.0], "range": [3.9, 3.3, 2.7], "range_without_RPBE": [3.9, 3.3, 2.7]}}, "backward": {"rev-vdW-DF2_zero_point_change_to_the_top_eV": -0.03, "rev-vdW-DF2_prefactor_over_the_top_at_300_°C_per_s": "1.1e+13", "log10_rate_constant_per_s": {"rev-vdW-DF2": [7.9, 8.9, 9.6], "r²SCAN+rVV10": [7.2, 8.3, 9.0], "optB88-vdW": [7.7, 8.7, 9.4], "RPBE": [7.5, 8.5, 9.2], "range": [0.7, 0.6, 0.6], "range_without_RPBE": [0.7, 0.6, 0.6]}}}, "in_rev-vdW-DF2": {"apart": {"CHCHCHCHCH*": "C to 3 Co (×3); C to 1 Co (×2); H to 1 Co", "CHCHCHCHC*": "C to 3 Co (×2); C to 1 Co (×2); H to 1 Co", "H*": "H to 3 Co"}, "along_the_path": {"before": {"eV_against_the_top_on_the_structures_mesh": -0.31, "parting_C1–H2_Å": 1.15, "bonded": "C to 3 Co (×2); H to 1 Co (×2); C to 1 Co (×2)"}, "top": {"eV_against_the_top_on_the_structures_mesh": 0.0, "parting_C1–H2_Å": 1.63, "bonded": "C to 3 Co (×2); H to 1 Co (×2); C to 1 Co (×2)"}, "after": {"eV_against_the_top_on_the_structures_mesh": -0.5, "parting_C1–H2_Å": 2.76, "bonded": "C to 3 Co (×2); H to 3 Co; C to 1 Co (×2); H to 1 Co"}}, "at_the_top": {"bonds_to_the_slab_Å": {"C1–Co(s)": [1.82, 1.87, 1.98], "H2–Co(s)": [1.52], "C3–Co(s)": [2.11], "C7–Co(s)": [2.1], "C9–Co(s)": [1.91, 1.97, 2.04], "H10–Co(s)": [1.81]}, "own_bonds_Å": {"C1–C3": 1.42, "C3–C5": 1.42, "C5–C7": 1.42, "C7–C9": 1.43, "C9–H10": 1.16}, "bader_charge_e": -0.99, "bader_charges_e": {"C1": -0.44, "C3": -0.08, "C5": -0.06, "C7": -0.09, "C9": -0.42}, "work_function_eV": {"clean": 5.21, "with_it": 4.31}, "d_band_centre_of_the_bonded_atoms_when_clean_eV": -1.39, "moment_of_the_cell_μB": {"clean": 106.89, "with_it": 103.42}, "largest_move_of_a_slab_atom_Å": 0.2, "wavenumbers_cm-1": "753i 115 160 254 274 373 394 421 464 506 549 594 696 758 794 823 894 960 1079 1141 1183 1198 1339 1396 1414 1854 2413 3032 3040 3068", "structure_Å": "C1 0.00 0.00 1.26; H2 0.06 1.60 1.53; C3 0.97 -0.58 2.12; H4 1.72 0.03 2.62; C5 0.95 -1.98 2.36; H6 1.79 -2.42 2.91; C7 -0.21 -2.78 2.16; H8 -0.28 -3.71 2.74; C9 -1.33 -2.32 1.42; H10 -2.32 -2.79 1.79; Co(s) -1.28 -0.85 0.19; Co(s) 1.31 -0.88 0.06; Co(s) -0.02 1.35 0.04; Co(s) 0.02 -3.08 0.09; Co(s) -2.51 -3.03 0.01"}}, "run_times": ["a search for a fragment's poses with the learned potential PET-MAD (74 atoms): 495 s on 16 vCPUs (AMD EPYC).", "a search for a step's saddles with the learned potential PET-MAD (74 atoms): 992 s on 16 vCPUs (Intel Xeon).", "rev-vdW-DF2 search for a saddle and its ends in our DFT code, with the learned potential PET-MAD choosing the steps (74 atoms): 1,316 s on 16 vCPUs (AMD EPYC).", "rev-vdW-DF2 relaxation of a slab in our DFT code (64 atoms): 82 s on 16 vCPUs (Intel Xeon).", "rev-vdW-DF2 single point on a slab in our DFT code, with a search for lower electronic states, 3 runs (64 to 74 atoms): 138 to 294 s each on 16 vCPUs (AMD EPYC, Intel Xeon).", "r²SCAN+rVV10 single point on a slab in our DFT code, with a search for lower electronic states, 2 runs (64 to 74 atoms): 241 to 458 s each on 16 vCPUs (AMD EPYC, Intel Xeon).", "optB88-vdW single point on a slab in our DFT code, with a search for lower electronic states, 2 runs (64 to 74 atoms): 161 to 277 s each on 16 vCPUs (AMD EPYC, Intel Xeon).", "RPBE single point on a slab in our DFT code, with a search for lower electronic states, 2 runs (64 to 74 atoms): 124 to 221 s each on 16 vCPUs (AMD EPYC, Intel Xeon).", "searches for saddles and their ends with a learned potential, and not DFT (74 atoms): 5 s on one shared H100.", "rev-vdW-DF2 force constants of an adsorbate by finite differences in our DFT code, 2 runs (74 atoms): 633 to 757 s each on 16 vCPUs (AMD EPYC, Intel Xeon)."]}